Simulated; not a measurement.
{"formula": "AgPbScF6", "space_group": "P-31c", "property": "effective masses", "method": {"name": "r²SCAN without spin–orbit coupling or phonons, as the bare bands' conductivity masses, averaged over each edge's carriers at 300 K", "program": "The DFT code and BoltzTraP2 26.3.1"}, "notes": ["A carrier's mass is the harmonic mean over directions.", "The distance to the next band is the least at one k-point, among the states within 0.1 eV of the edge.", "A density-of-states mass gives the effective density of states at 300 K, and can lie under the conductivity mass where a band isn't parabolic.", "Spin–orbit coupling on its heavy atoms can change the masses markedly.", "Coordinates of k are in the reciprocal axes of the conventional cell.", "The remaining notes are on the crystal's structure and ground state.", "r²SCAN puts Cu's and Ag's filled d levels too high, so such a compound's gap is typically 1 to 2 eV too narrow, and can close.", "With spin–orbit coupling a gap in r²SCAN is usually too narrow, so it needn't be nearer the real one than the gap without."], "caution": "Some of these results are doubtful; see the notes after them.", "values": {"electron_mass_mₑ": 0.81, "electron_masses_by_direction_mₑ": {"in the ab plane": 0.76, "along c": 0.93}, "electron_density_of_states_mass_mₑ": 0.79, "effective_density_of_conduction_states_at_300_K_per_cm3": 1.8e+19, "conduction_bottom_at": "Γ", "distance_to_the_next_conduction_band_eV": 0.59, "hole_mass_mₑ": 22, "hole_masses_by_direction_mₑ": {"in the ab plane": 24, "along c": 18}, "hole_density_of_states_mass_mₑ": 18, "effective_density_of_valence_states_at_300_K_per_cm3": 1.9e+21, "valence_top_at": "near k = (0.66, −0.33, 0.45)", "distance_to_the_next_valence_band_eV": 0.0}, "structure": {"cell": {"a": 5.876, "c": 9.986}, "sites": [["Ag", "2c", "1/3", "2/3", 0.25], ["Pb", "2b", 0, 0, 0], ["Sc", "2d", "2/3", "1/3", 0.25], ["F", "12i", 0.055, 0.3757, 0.6359]], "relaxed_in": "r²SCAN", "starting_structure": "a calculated one from the Alexandria database"}, "ground_state": {"method": "r²SCAN", "program": "dft", "energy_above_hull_meV_per_atom": 48, "magnetic_order": "none"}, "notes_on_the_results": {"notes": ["The interpolation failed our checks on a uniform k-mesh of 245 points, so these masses are from one of 600, with any finer points near the band edges.", "A check of the slopes at some points suggests that the interpolation makes the holes about 8% too heavy."], "on_the_method": {"known_error": "We have no test on bands as narrow as its holes', whose masses depend strongly on the functional, and whose real carriers often hop as small polarons."}}, "run_times": {"this_property": ["r²SCAN single point with band energies, 5 runs (18 atoms, 48 k-points): from 9 s (bands at 1 k-point) to 19 s (bands at 32 k-points) on 4 vCPUs (Intel Xeon), summing to 72 s.", "r²SCAN single point with band energies, 8 runs (18 atoms, 48 k-points): from 5 s (bands at 76 k-points) to 56 s (bands at 320 k-points) on 16 vCPUs, summing to 2.8 min.", "BoltzTraP2, band interpolation and Boltzmann transport, 2 runs (18 atoms, 6 bands): 4 s (95 irreducible k-points) and 48 s (463 irreducible k-points) on 4 vCPUs (Intel Xeon).", "Together these used 53 vCPU-minutes."]}}